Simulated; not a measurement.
{"formula": "Ca6VN5", "space_group": "P6_3/mcm", "property": "refractive index and optical absorption", "method": {"name": "r²SCAN by independent particles, moved to HSE06's gap, without excitons, local fields, phonons or spin–orbit coupling", "program": "dft", "known_error": "In our tests on 54 crystals with direct gaps over 1.2 eV, it missed the refractive index measured below the gap by 3% on average, while Abbe numbers were about a quarter too high, and absorption near the edge was often only half the measured."}, "notes": ["The onsets share the error of HSE06's gap. In our tests on 150 semiconductors to which it gave 1 to 4 eV, HSE06 missed the measured gap by 0.3 eV on average, and was up to about 1 eV too narrow in ionic ones.", "The remaining notes are on the crystal's structure and ground state.", "The gap in r²SCAN is typically 20 to 30% too narrow, by our tests."], "values": {"refractive_index_at_long_wavelengths": 2.41, "electronic_permittivity": 5.83, "refractive_index_at_589_nm": 3.35, "refractive_index_at_589_nm_by_polarisation": {"across c": 2.45, "along c": 5.14}, "birefringence_at_long_wavelengths": 0.33, "birefringence_at_589_nm": 2.688, "abbe_number": null, "onset_of_direct_absorption_at_1_per_μm_eV": 2.06, "onset_above_band_gap_eV": 0.0, "onset_of_direct_absorption_at_10_per_μm_eV": 2.06, "direct_absorption_at_589_nm_per_μm": 20, "efficiency_of_an_ideal_solar_cell_0.5_μm_thick_by_direct_absorption_percent": 21.5}, "structure": {"cell": {"a": 6.258, "c": 12.256}, "sites": [["Ca", "12k", 0.4017, 0, 0.1184], ["V", "2a", 0, 0, 0.25], ["N", "4d", "1/3", "2/3", 0], ["N", "6g", 0.713, 0, 0.25]], "relaxed_in": "r²SCAN", "starting_structure": "a guess, made by putting other elements into another crystal's structure, and relaxing or resizing it with learned potentials"}, "ground_state": {"method": "r²SCAN", "program": "dft", "energy_above_hull_meV_per_atom": 39, "magnetic_order": "none"}, "notes_on_the_results": {"notes": ["Every transition is moved up by 0.59 eV, which makes the least direct gap 2.06 eV, as in HSE06. That is also its band gap.", "The transition across r²SCAN's least direct gap, at M, is allowed: its Kane energy 2|p|²/m is 1.25 eV, as a mean over polarisations (0.00 across c and 3.7 along c).", "Some polarisation reaches 1 per μm at 2.06 eV, and at 2.95 eV all of them do, a spread of 0.89 eV. By axis, it is first reached at 2.95 eV across c and 2.06 eV along c.", "Up to 9 eV, the mean ε₂, smoothed by 0.1 eV, has 5 peaks, of which the lowest in energy and the most prominent are 6.4 at 2.2 eV, 5.9 at 4.5 eV, 8.0 at 5.6 eV and 5.1 at 7.1 eV.", "Light of 589 nm lies above the direct gap, so the index there is the real part of a complex one, which we haven't tested and which can change fast with the wavelength. The mean index doesn't rise from 656 nm to 486, where it is 2.88 and 2.20, so it has no Abbe number.", "The mean indices, the absorption, its onsets and the efficiency are from n and k averaged over the three principal polarisations, whose permittivities are the eigenvalues of the complex tensor. The electronic permittivity is the mean of those eigenvalues in the static limit, and so needn't be the mean index squared. At 589 nm the three polarisations have indices of 2.45, 2.45 and 5.14, and coefficients 4πk/λ of under 0.01, under 0.01 and 59 per μm. Where the polarisations differ much, a real film or powder can be far from their mean, depending on its grains' size and orientation.", "Sunlight (AM1.5G) offers 13.3 mA/cm² above the band gap of 2.06 eV, of which a film 500 nm thick on a mirror, with no reflection at its front, absorbs 13.3. With only the radiative loss of a perfect absorber with that gap, a film's efficiency would be 21.5%."]}, "run_times": {"this_property": ["HSE06 single point with band energies (24 atoms, 75 k-points, bands at 4 k-points): 46 s on 16 vCPUs (AMD EPYC).", "r²SCAN single point with independent-particle optics (24 atoms, 75 k-points, 252 bands, k·p interpolation between the k-points): 95 s on 4 vCPUs (AMD EPYC).", "r²SCAN single point with independent-particle optics (24 atoms, 75 k-points, 1 k-point for the optics, 103 empty bands): 22 s on 4 vCPUs (AMD EPYC).", "Together these used 20 vCPU-minutes."]}}